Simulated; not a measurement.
{"series": "Loss of Me from SiMeZ3 as a radical, in the gas", "what_changes": "the ligand Z, which stays", "about": "These values are gathered from the members' own records, and the series may have further members that aren't given here. A pair of members is compared in the methods that have both. The methods disagree on it if two put it in opposite orders, each by more than any stated margin, and it's otherwise too close to tell if one is within that margin. Signs are counted likewise. A percentage is null where the mean size is within the margin. Agreement between methods doesn't show that they're right.", "quantities": [{"quantity": "the reaction's enthalpy at 298 K, in kJ/mol", "methods_and_checks": ["Single points, in Gaussian bases, on PBE0-D3(BJ) structures, with shared vibrational and spin–orbit terms. CCSD(T) is in a triple-zeta basis, with MP2's correction to quadruple zeta. A member may never have been made. The check that follows covers only the members that are marked as within it. On 36 measured main-group bond enthalpies (nearly all to H, halogens or alkyls, and none of them to Ga or In), ωB97M-V is off by a mean of 10 kJ/mol (3.1%), and passes the marks that were set beforehand."], "members": [{"member": "SiH3Me (Z = H)", "note": "It's within the check.", "ωB97M-V": 377.2, "PBE0-D3(BJ)": 359.3, "r²SCAN-D4": 341.8, "ωB97M(2)": 376.8, "CCSD(T)": 366.8}, {"member": "SiMe4 (Z = Me)", "note": "It's within the check.", "ωB97M-V": 395.7, "PBE0-D3(BJ)": 372.7, "r²SCAN-D4": 356.8, "ωB97M(2)": 393.4, "CCSD(T)": 384.4}, {"member": "SiMeF3 (Z = F)", "note": "It's within the check.", "ωB97M-V": 435.6, "PBE0-D3(BJ)": 414.7, "r²SCAN-D4": 398.3, "ωB97M(2)": 431.2, "CCSD(T)": 426.6}, {"member": "SiMeCl3 (Z = Cl)", "note": "It's within the check.", "ωB97M-V": 400.9, "PBE0-D3(BJ)": 379.8, "r²SCAN-D4": 361.5, "ωB97M(2)": 401.5, "CCSD(T)": 392.8}, {"member": "SiMe(NH2)3 (Z = NH2, amido)", "note": "It's within the check.", "ωB97M-V": 401.8, "PBE0-D3(BJ)": 378.3, "r²SCAN-D4": 361.0, "ωB97M(2)": 400.8, "CCSD(T)": 393.1}, {"member": "SiMe(NMe2)3 (Z = NMe2, dimethylamido)", "note": "It's within the check.", "ωB97M-V": 397.6, "PBE0-D3(BJ)": 371.9, "r²SCAN-D4": 351.6, "ωB97M(2)": 393.0, "CCSD(T)": 385.3}, {"member": "SiMe(OH)3 (Z = OH, hydroxo)", "note": "It's within the check.", "ωB97M-V": 414.4, "PBE0-D3(BJ)": 391.8, "r²SCAN-D4": 373.8, "ωB97M(2)": 411.8, "CCSD(T)": 405.5}, {"member": "SiMe(OMe)3 (Z = OMe, methoxo)", "note": "It's within the check.", "ωB97M-V": 416.6, "PBE0-D3(BJ)": 393.2, "r²SCAN-D4": 374.7, "ωB97M(2)": 412.1, "CCSD(T)": 406.0}], "agreement": {"margin": 4.0, "all methods": {"on_each_member's_sign": {"agree": 8, "disagree": 0}, "on_each_pair's_order": {"agree": 24, "disagree": 0, "too_close_to_tell": 4}}, "PBE0-D3(BJ) against ωB97M-V": {"on_each_member's_sign": {"agree": 8, "disagree": 0}, "on_each_pair's_order": {"agree": 24, "disagree": 0, "too_close_to_tell": 4}, "mean_difference": -22.3, "mean_absolute_difference_as_percent_of_the_mean_size": 5.5, "mean_absolute_difference_in_changes_between_members_as_percent_of_their_mean_size": 13.3}, "r²SCAN-D4 against ωB97M-V": {"on_each_member's_sign": {"agree": 8, "disagree": 0}, "on_each_pair's_order": {"agree": 24, "disagree": 0, "too_close_to_tell": 4}, "mean_difference": -40.0, "mean_absolute_difference_as_percent_of_the_mean_size": 9.9, "mean_absolute_difference_in_changes_between_members_as_percent_of_their_mean_size": 18.4}, "ωB97M(2) against ωB97M-V": {"on_each_member's_sign": {"agree": 8, "disagree": 0}, "on_each_pair's_order": {"agree": 24, "disagree": 0, "too_close_to_tell": 4}, "mean_difference": -2.4, "mean_absolute_difference_as_percent_of_the_mean_size": 0.6, "mean_absolute_difference_in_changes_between_members_as_percent_of_their_mean_size": 11.9}, "CCSD(T) against ωB97M-V": {"on_each_member's_sign": {"agree": 8, "disagree": 0}, "on_each_pair's_order": {"agree": 24, "disagree": 0, "too_close_to_tell": 4}, "mean_difference": -9.91, "mean_absolute_difference_as_percent_of_the_mean_size": 2.4, "mean_absolute_difference_in_changes_between_members_as_percent_of_their_mean_size": 8.7}}}, {"quantity": "the length of the bond that breaks, in Å", "methods_and_checks": ["Relaxed in PBE0-D3(BJ), in the DFT code. On 33 measured gas-phase bond lengths, PBE0-D3(BJ) is off by a mean of 0.009 Å (0.5%), and passes the marks that were set beforehand."], "members": [{"member": "SiH3Me (Z = H)", "PBE0-D3(BJ)": 1.87}, {"member": "SiMe4 (Z = Me)", "PBE0-D3(BJ)": 1.876}, {"member": "SiMeF3 (Z = F)", "PBE0-D3(BJ)": 1.827}, {"member": "SiMeCl3 (Z = Cl)", "PBE0-D3(BJ)": 1.84}, {"member": "SiMe(NH2)3 (Z = NH2, amido)", "PBE0-D3(BJ)": 1.867}, {"member": "SiMe(NMe2)3 (Z = NMe2, dimethylamido)", "PBE0-D3(BJ)": 1.869}, {"member": "SiMe(OH)3 (Z = OH, hydroxo)", "PBE0-D3(BJ)": 1.846}, {"member": "SiMe(OMe)3 (Z = OMe, methoxo)", "PBE0-D3(BJ)": 1.848}]}]}